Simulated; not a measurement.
{"material": "3 layers of MoS₂, stacked as AbA BcB AbA, in a vertical field", "series": ["3 layers of MoS₂, stacked as AbA BcB AbA: the vertical field changes"], "method": "Plane-wave PAW DFT in VASP, for free-standing layers, in r²SCAN+rVV10, rev-vdW-DF2 and LDA at 380 eV and 12×12 k-points. Each method's structures were relaxed with no field or carriers, and their atoms are held, so only the electrons respond. A uniform field is applied across the layers, with a dipole correction. The stated field is the one in the vacuum, which is D/ε₀, and is positive upward. HSE06 gives single points on the r²SCAN+rVV10 structures, at 350 eV and 9×9 k-points. Levels are generalised Kohn–Sham ones, on the mesh and the lines of symmetry, or for HSE06 on its mesh and at the main method's edges and valleys. There is no spin or spin–orbit coupling. Each layer's type of structure is assumed, and it may never have been made in that form. The FFT grids are set by hand, so that compared runs share them, and VASP warns wherever one is under its accurate size.", "definitions": "A stacking's letters are its planes' sites from the bottom, with capitals for the anions and a space between layers. The potential's step is the electrostatic potential in the vacuum above less that below, and so is positive where the dipole points up. Here the applied field's own drop is taken out, so the step has the layers' own dipole and the induced one. The screened thickness is the step's slope against the field, which for a uniform slab is its thickness times 1 − 1/ε. A gap is null where it wasn't calculated, or where the vacuum's own levels come near the conduction edge. Each list runs over the stated points.", "known_errors": ["The response to a field wasn't checked against measurements. With no field, r²SCAN+rVV10's steps are 10% off measured ones in bilayers and 20% in thicker stacks, for BN and dichalcogenides. It puts MoS₂'s above those of WS₂, MoSe₂ and WSe₂, where the one study of all four puts it lowest.", "With the atoms held, the lattice's own response is missing.", "Band edges and gaps weren't checked against measurements. These methods' gaps, HSE06's included, are usually under a free layer's quasiparticle gap."], "fields_V_per_nm": [-2, -1, -0.4, 0, 0.4, 1, 2], "stack": {"potential's_step_mV": {"r²SCAN+rVV10": [-3079.4, -1539.5, -615.8, 0.0, 615.8, 1539.5, 3079.4], "rev-vdW-DF2": [-3138.1, -1568.6, -627.5, 0.0, 627.5, 1568.7, 3137.7], "LDA": [-3119.8, -1560.0, -624.0, 0.0, 624.0, 1560.0, 3119.9], "HSE06": [-3041.3, null, null, 0.0, null, null, 3041.3]}, "screened_thickness_A": {"r²SCAN+rVV10": 15.4, "rev-vdW-DF2": 15.69, "LDA": 15.6, "HSE06": 15.21}, "gap_eV": {"r²SCAN+rVV10": [0.918, 1.053, 1.125, 1.169, 1.125, 1.053, 0.918], "rev-vdW-DF2": [0.931, 1.041, 1.064, 1.069, 1.064, 1.041, 0.931], "LDA": [0.877, 0.927, 0.942, 0.945, 0.942, 0.927, 0.877], "HSE06": [1.307, null, null, 1.579, null, null, 1.306]}}, "r²SCAN+rVV10_structure_of_the_stack": {"cell_A": [[2.7463, -1.5856, 0.0], [2.7463, 1.5856, 0.0], [0.0, 0.0, 30.0]], "fractional_positions": {"S": "0.0000 0.0000 0.2407; 0.0000 0.0000 0.3446; 0.3333 0.3333 0.4481; 0.3333 0.3333 0.5519; 0.0000 0.0000 0.6554; 0.0000 0.0000 0.7593", "Mo": "0.3333 0.3333 0.2927; 0.6667 0.6667 0.5000; 0.3333 0.3333 0.7073"}}, "run_times": ["r²SCAN+rVV10 relaxation in VASP, 2 runs (3 atoms): 91 to 117 s each on 8 vCPUs (AMD EPYC).", "r²SCAN+rVV10 relaxation in VASP (9 atoms): 270 s on 16 vCPUs (Intel Xeon).", "r²SCAN+rVV10 single point and bands in a field in VASP, 6 runs (9 atoms): 183 to 808 s each on 16 vCPUs (AMD EPYC, Intel Xeon).", "r²SCAN+rVV10 single point and bands in VASP (9 atoms): 363 s on 16 vCPUs (AMD EPYC).", "rev-vdW-DF2 relaxation in VASP, 2 runs (3 to 9 atoms): 71 to 264 s each on 8 vCPUs (AMD EPYC, Intel Xeon).", "rev-vdW-DF2 single point and bands in a field in VASP, 6 runs (9 atoms): 90 to 539 s each on 16 vCPUs (AMD EPYC, Intel Xeon).", "rev-vdW-DF2 single point and bands in VASP (9 atoms): 99 s on 16 vCPUs (AMD EPYC).", "LDA relaxation in VASP, 2 runs (3 to 9 atoms): 29 to 173 s each on 8 vCPUs (AMD EPYC, Intel Xeon).", "LDA single point and bands in a field in VASP, 6 runs (9 atoms): 59 to 174 s each on 16 vCPUs (AMD EPYC, Intel Xeon).", "LDA single point and bands in VASP (9 atoms): 96 s on 16 vCPUs (AMD EPYC).", "HSE06-D3(BJ) single point in VASP, 3 runs (9 atoms): 2,085 to 2,354 s each on 32 vCPUs (AMD EPYC)."]}